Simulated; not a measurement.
{"formula": "Ti3MoPd2", "space_group": "Cmmm", "property": "optical response and colour of a metal", "method": {"name": "r²SCAN", "program": "dft", "known_error": "In our tests on 21 metals, its reflectance near 633 nm missed the measured one by 4 percentage points in the median, but by 19 to 28 in copper, TiN and AuAl₂, and in an earlier test by 38 in VN."}, "notes": ["The spectrum is that of independent particles, without local fields or spin–orbit coupling. The free electrons' damping isn't calculated, but taken as 0.1 eV. The transitions between bands are smeared by 0.1 eV, and their lifetimes, which would smooth peaks and dips, are left out.", "A reflectance is a flat surface's at normal incidence, and the colour is that of its mirror reflection in daylight. They and ε are means over polarisations. The film is free-standing and has that mean ε, and the sunlight is AM1.5G. The sphere is far smaller than the wavelength, and a value for a range is a mean over photon energy. The dip is the lowest clear local minimum from 390 to 750 nm, and its place is only rough.", "The lowest plasmon is taken as the first energy at which ε₁ rises through zero with an ε₂ under 2, or under 5 if that zero is sharp. The strongest peak of energy loss can lie far higher. Over 8 eV ε₁ often grazes zero, so the plasmon can be many eV wide, and another zero could have counted. Its energy hasn't been tested against measurement."], "values": {"unscreened_plasma_energy_of_free_electrons_eV": 3.52, "least_unscreened_plasma_energy_over_polarisations_eV": 3.31, "polarisation_of_plasmon_and_onset": "along a", "lowest_plasmon_eV": 12.07, "interband_onset_eV": null, "reflectance_percent": {"450 nm": 57, "550 nm": 60, "633 nm": 56, "650 nm": 56}, "permittivity_at_633_nm": {"ε1": 4.8, "ε2": 27}, "dip_in_reflectance": {"wavelength_nm": 630, "reflectance_percent": 56}, "interband_ε2": {"0.5 eV": 75, "0.75 eV": 43, "1 eV": 33, "1.25 eV": 31, "1.5 eV": 30, "2 eV": 27, "3 eV": 17, "5 eV": 11}, "colour_CIELAB": {"L*": 81, "a*": -4, "b*": 2, "C*": 4}, "sunlight_absorbed_by_an_opaque_piece_percent": 40, "daylight_through_a_10_nm_film_percent": 15, "width_of_hyperbolic_range_eV": 0.0, "absorption_of_a_small_sphere_in_water_um2_per_um3": {"400 to 700 nm": 12, "700 to 1350 nm": 4.5}, "mean_interband_ε2_from_800_to_2500_nm": 38}, "structure": {"cell": {"a": 4.466, "b": 13.38, "c": 6.242}, "sites": [["Ti", "4k", 0, 0, 0.2461], ["Ti", "8n", 0, 0.3299, 0.2425], ["Mo", "4i", 0, 0.1638, 0], ["Pd", "2b", 0.5, 0, 0], ["Pd", "2c", 0.5, 0, 0.5], ["Pd", "4j", 0, 0.1648, 0.5]], "relaxed_in": "r²SCAN", "starting_structure": "a calculated one from the Alexandria database"}, "ground_state": {"method": "r²SCAN", "program": "dft", "energy_above_hull_meV_per_atom": 9, "magnetic_order": "none"}, "notes_on_the_results": {"notes": ["The free electrons' plasma energy is 3.52 eV (3.8 along a, 3.4 along b and 3.3 along c). The plasmon is given for light polarised along a, where the crystal conducts best. That polarisation's ε₁ first rises through zero at 0.99 eV, but with an ε₂ of 35 that is too damped to count as a plasmon. The lowest zero that is sharp, or has little loss, is the plasmon at 12.07 eV.", "For light polarised along a, the ε₂ of the transitions between bands is already over 1 at 0.3 eV, the lowest energy that is looked at, so no onset is given. A clear window, in which it stays under 1 just above the plasmon, is looked for only where the plasmon lies under 5 eV.", "The absorption of a small sphere of it in water has no strong, clear peak between 0.5 and 5 eV, but rises to 45 μm² per μm³ by 5 eV. The sphere's plasmon needs ε₁ near −3.5 and a small ε₂.", "From 0.99 eV to 1.27 eV, ε₁ is negative for one polarisation and positive for another, and that is the widest of several such stretches. But to count as hyperbolic it has to be larger in size than ε₂ in both, and no such range is 0.05 eV wide. Within that stretch it comes nearest at 1.18 eV, where ε is 4.8 + 35i along a, 4.7 + 35i along b and −3.7 + 26i along c."]}, "run_times": {"this_property": ["r²SCAN single point with independent-particle optics (12 atoms, 320 k-points, 80-point k-mesh for the optics, 205 bands, k·p interpolation between the k-points): 2.6 min on 4 vCPUs (AMD EPYC)."]}}